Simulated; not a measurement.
{"formula": "SrLa2Te4", "space_group": "I-42d", "property": "refractive index and optical absorption", "method": {"name": "r²SCAN+rVV10 by independent particles, moved to HSE06's gap, without excitons, local fields, phonons or spin–orbit coupling", "program": "dft", "known_error": "In our tests on 54 crystals with direct gaps over 1.2 eV, it missed the refractive index measured below the gap by 3% on average, while Abbe numbers were about a quarter too high, and absorption near the edge was often only half the measured."}, "notes": ["If p, d or f levels of Te form a band edge, spin–orbit coupling mixes them, which can brighten a weak or forbidden transition, though not one that parity forbids. r²SCAN+rVV10 misplaces the f levels of La, so the transitions from or to them are unreliable.", "The onsets share the error of HSE06's gap. In our tests on 150 semiconductors to which it gave 1 to 4 eV, HSE06 missed the measured gap by 0.3 eV on average, and was up to about 1 eV too narrow in ionic ones.", "The remaining notes are on the crystal's structure and ground state.", "The gap in r²SCAN+rVV10 is typically 20 to 30% too narrow, by our tests.", "With spin–orbit coupling a gap in r²SCAN+rVV10 is usually too narrow, so it needn't be nearer the real one than the gap without."], "caution": "Some of these results are doubtful; see the notes after them.", "values": {"refractive_index_at_long_wavelengths": 3.01, "electronic_permittivity": 9.06, "refractive_index_at_589_nm": 3.66, "refractive_index_at_589_nm_by_polarisation": {"across c": 3.65, "along c": 3.66}, "birefringence_at_long_wavelengths": 0.002, "birefringence_at_589_nm": 0.01, "abbe_number": null, "onset_of_direct_absorption_at_1_per_μm_eV": 2.13, "onset_above_band_gap_eV": 0.24, "onset_of_direct_absorption_at_10_per_μm_eV": 2.45, "direct_absorption_at_589_nm_per_μm": 0.68, "efficiency_of_an_ideal_solar_cell_0.5_μm_thick_by_direct_absorption_percent": 18.7}, "structure": {"cell": {"a": 9.743, "c": 9.747}, "sites": [["Sr", "4a", 0, 0, 0], ["La", "8d", 0.3722, 0.25, 0.125], ["Te", "16e", 0.0759, 0.1741, 0.3049]], "relaxed_in": "r²SCAN+rVV10", "starting_structure": "a calculated one, made by putting other elements into a structure from the Materials Project or the Crystallography Open Database and relaxing it with the learned potential PET-OMat"}, "ground_state": {"method": "r²SCAN+rVV10", "program": "dft", "energy_above_hull_meV_per_atom": 0, "magnetic_order": "none"}, "notes_on_the_results": {"notes": ["Every transition is moved up by 0.28 eV, which makes the least direct gap 1.91 eV, as in HSE06. That is also its band gap, to within 0.02 eV.", "The transition across r²SCAN+rVV10's least direct gap, at Γ, is weak: its Kane energy 2|p|²/m is 0.18 eV, as a mean over polarisations (0.28 across c and 0.00 along c). That is summed over the 2 transitions within about 0.03 eV of the lowest. The first transition at that point whose mean Kane energy is 1 eV or more lies 0.62 eV higher.", "The polarisations' onsets lie close together: their spread, from where one reaches 1 per μm to where all do, is 0.01 eV.", "Up to 9 eV, the mean ε₂, smoothed by 0.1 eV, has a peak of 14 at 3.6 eV.", "Light of 589 nm lies above the direct gap, so the index there is the real part of a complex one, which we haven't tested and which can change fast with the wavelength. The mean index rises by 0.6926 from 656 to 486 nm, for an Abbe number of 3.8, which doesn't count, since the crystal absorbs at or near those wavelengths.", "Sunlight (AM1.5G) offers 17.1 mA/cm² above the band gap of 1.89 eV, of which a film 500 nm thick on a mirror, with no reflection at its front, absorbs 12.8. With only the radiative loss of a perfect absorber with that gap, a film's efficiency would be 18.7%.", "Spin–orbit coupling, which is left out, narrows the least direct gap by 0.31 eV, and may move the onsets by as much. The absorption at 589 nm could then be much stronger. A solar cell's efficiency could be far from this one."]}, "run_times": {"this_property": ["HSE06 single point with band energies (14 atoms, 3×3×3 k-mesh, bands at 5 k-points): 71 s on 16 vCPUs (AMD EPYC).", "r²SCAN+rVV10 single point with independent-particle optics, 2 runs (14 atoms, 32 k-points): 60 s (1 k-point for the optics, 86 empty bands) and 10 min (138 empty bands, k·p interpolation between the k-points) on 4 vCPUs (AMD EPYC).", "Together these used 65 vCPU-minutes."]}}